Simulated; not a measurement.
{"series": "H beside N on the O site of amorphous In₃GaZn₂O₈ in a stack of amorphous Al₂O₃ on amorphous In₃GaZn₂O₈, by its depth at interface 1, amorphous In₃GaZn₂O₈ under amorphous Al₂O₃", "what_changes": "its depth, and with it the local bonds and strain, which differ from site to site", "about": "These values are gathered from the members' own records, and the series may have further members that aren't given here. A pair of members is compared in the methods that have both. The methods disagree on it if two put it in opposite orders, each by more than any stated margin, and it's otherwise too close to tell if one is within that margin. Signs are counted likewise. A percentage is null where the mean size is within the margin. Agreement between methods doesn't show that they're right.", "quantities": [{"quantity": "the binding energy against the free atoms or radicals, in eV, with the Fermi level at mid-gap in amorphous In₃GaZn₂O₈", "methods_and_checks": ["Plane-wave PAW DFT, with waves that fade out about a cutoff of 510 eV and end at 561, the one k-point (¼, ¼, ¼) and 0.01 eV of Gaussian smearing. The meta-GGA r²SCAN and the screened hybrid HSE06 each relaxed all the atoms, at a fixed lattice. The learned potential PET-MAD proposed the forms. Each defect is in its lowest held charge, and a group such as OH is whole unless a note says otherwise. A layer's band edges are calculated apart, in the same functional on a k-mesh, and lined up by the potential at its inner atoms. They are the bulk material's, and lack a thin layer's confinement, though a monolayer's are those of the lone sheet. A crystal's have r²SCAN's shift from spin–orbit coupling, which nothing else has, and a glass's lie in the tails of its bands. Against 10 measured activation energies of H₂'s reaction with dangling bonds and of the H's loss, with zero-point terms, HSE06 was 0.35 eV off on average (16% of their size). That missed our marks, but beat predicting no change between like cases. The others' mean misses were: HISS 0.36 eV (17%), r²SCAN 0.39 eV (18%). At the Si and Ge of a channel, its barriers counted from H₂ in the gas were on average 0.33 eV too low (21%), and its energies to free an H atom 0.48 eV too high (18%). Some of the measured barriers count from H₂ dissolved in the oxide, which could move that first error by 0.1 eV (6%) either way. Those are all in Si, SiGe, SiC or SiO₂, and no other material's, passivant's or step's energy was checked. r²SCAN's anharmonic X–H stretches were on average 2.6% from 12 measured ones, some of them on free surfaces. That failed our check, as it did no better between like cases than predicting no change. Against 10 measured levels of dangling bonds at Si and SiC under SiO₂, HSE06 was 0.58 eV off on average (28% of the gap). That failed our check, as it did no better between like cases than predicting no change. On Si its +1/0 levels were on average 0.31 eV too low (28%), and its 0/−1 levels 0.13 eV too high (12%). On SiC those of a C adatom over a second-layer C, which may not be the measured centre, were 2.01 eV too high (62%). Against 46 measured levels of main-group defects in bulk crystals, placed in the middle of such stacks' channels, HSE06 gave a value for 43, and was 0.13 eV off on average (7% of the gap). That missed our marks, but beat predicting no change between like cases. Against 24 measured levels of transition metals placed likewise, HSE06 was 0.18 eV off on average (13% of the gap). That passed our check. Against 9 measured levels in insulators, which are less surely assigned, HSE06 gave a value for 7, and was 0.54 eV off on average (8% of the insulator's calculated gap), mostly too low. That missed our marks, but beat predicting no change between like cases. Against 36 measured valence offsets at insulators, HSE06 was 0.73 eV off on average (36% of their size), mostly too low. That missed our marks, but beat predicting no change between like cases. HSE06's isotropic hyperfine couplings were a median of 22% from 9 measured ones. That missed our marks, but beat predicting no change between like cases."], "members": [{"member": "at a depth of 0.1 Å (O83, which was bonded to one Al, one Ga and one In)", "note": "At mid-gap HSE06 has the charge +4 when bare, and +6 with the passivant. In HSE06's charge +6, +5, +4 and +3 the passivant isn't bonded to N271, as it is in the rest. A level between the two sorts moves the passivant, which may have a barrier. Bare: In HSE06 these atoms have left their sites in the clean stack, by up to 5.1 Å: in charge +5 and +2, N271; in charge +4 and +3, N271 and O117. The energies and levels of such a charge include that rearrangement. Bare: In charge +4 the atoms ended in different forms in HSE06 and r²SCAN, so part of their difference is one of structure. Bare: In HSE06's charge +5, +4, +3 and +2 the stack has rebonded well beyond the defect, and an atom over 5 Å away has moved by over 1 Å. Its energy and levels include that rearrangement. Bare: In HSE06 the far atoms' potential fits the model of charge +4 and +3 poorly, so its correction is less sure. With the passivant: In HSE06 these atoms have left their sites in the clean stack, by up to 5.2 Å: in charge +6, N271 and O246; in charge +5, N271, O117 and O246; in charge +4, N271 and O117; in charge +3 and +2, O204. The energies and levels of such a charge include that rearrangement. With the passivant: In charge +1 the atoms ended in different forms in HSE06 and r²SCAN, so part of their difference is one of structure. With the passivant: In HSE06's charge +4 the stack has rebonded well beyond the defect, and an atom over 5 Å away has moved by over 1 Å. Its energy and levels include that rearrangement. With the passivant: In HSE06 the far atoms' potential fits the model of charge +6 and +5 poorly, so its correction is less sure.", "r²SCAN": 3.09}, {"member": "at a depth of 2.4 Å (O253, which was bonded to two Ga and one Zn)", "note": "At mid-gap HSE06 has the charge +5 when bare, and +5 with the passivant. Bare: In HSE06's charge +5 the atoms that have moved or rebonded reach nearly or right across the cell, so that form may need its own periodic images. In HSE06's charge +6, +5, +4 and +1 the passivant isn't bonded to N271, as it is in the rest. A level between the two sorts moves the passivant, which may have a barrier. Bare: In HSE06 these atoms have left their sites in the clean stack, by up to 3.7 Å: in charge +5, N271, Zn53, O83 and O204; in charge +4, N271, Zn53 and O204; in charge +3, O204; in charge +2, Zn53; in charge +1, O83. The energies and levels of such a charge include that rearrangement. Bare: In charge +4 the atoms ended in different forms in HSE06 and r²SCAN, so part of their difference is one of structure. With the passivant: In HSE06 these atoms have left their sites in the clean stack, by up to 3.7 Å: in charge +6, N271, O83 and O204; in charge +5, N271 and O204; in charge +4, O204; in charge +3, O83; in charge +2, N271 and O83. The energies and levels of such a charge include that rearrangement. With the passivant: In charge +6, +5 and +2 the atoms ended in different forms in HSE06 and r²SCAN, so part of their difference is one of structure. With the passivant: In HSE06's charge +6 the stack has rebonded well beyond the defect, and an atom over 5 Å away has moved by over 1 Å. Its energy and levels include that rearrangement. "}, {"member": "at a depth of 6.9 Å (O248, which was bonded to two Zn, one Ga and one In)", "note": "At mid-gap HSE06 has the charge +5 when bare, and +6 with the passivant. Bare: In HSE06's charge +5, +3, +2 and +1 the atoms that have moved or rebonded reach nearly or right across the cell, so that form may need its own periodic images. Bare: In HSE06 these atoms have left their sites in the clean stack, by up to 3.4 Å: in charge +5, N271, O64, O203 and O265; in charge +4, N271, O64 and O265; in charge +3 and +2, O64, O203 and O265; in charge +1, O203 and O265. The energies and levels of such a charge include that rearrangement. Bare: In charge +4, +3, +2 and +1 the atoms ended in different forms in HSE06 and r²SCAN, so part of their difference is one of structure. Bare: In HSE06's charge +5, +4, +3, +2 and +1 the stack has rebonded well beyond the defect, and an atom over 5 Å away has moved by over 1 Å. Its energy and levels include that rearrangement. With the passivant: In HSE06 these atoms have left their sites in the clean stack, by up to 3.7 Å: in charge +6, +5 and +4, N271, O64, O203 and O265; in charge +3, O64, O203 and O265. The energies and levels of such a charge include that rearrangement. With the passivant: In charge +6 and +3 the atoms ended in different forms in HSE06 and r²SCAN, so part of their difference is one of structure. With the passivant: In HSE06's charge +6, +5, +4 and +3 the stack has rebonded well beyond the defect, and an atom over 5 Å away has moved by over 1 Å. Its energy and levels include that rearrangement. With the passivant: In HSE06 the far atoms' potential fits the model of charge +6 poorly, so its correction is less sure.", "HSE06": 3.84, "HISS": 3.72}]}, {"quantity": "the energy that passivation takes up, in eV, with atoms exchanged with their elements and the Fermi level at mid-gap in amorphous In₃GaZn₂O₈", "methods_and_checks": ["Plane-wave PAW DFT, with waves that fade out about a cutoff of 510 eV and end at 561, the one k-point (¼, ¼, ¼) and 0.01 eV of Gaussian smearing. The meta-GGA r²SCAN and the screened hybrid HSE06 each relaxed all the atoms, at a fixed lattice. The learned potential PET-MAD proposed the forms. Each defect is in its lowest held charge, and a group such as OH is whole unless a note says otherwise. A layer's band edges are calculated apart, in the same functional on a k-mesh, and lined up by the potential at its inner atoms. They are the bulk material's, and lack a thin layer's confinement, though a monolayer's are those of the lone sheet. A crystal's have r²SCAN's shift from spin–orbit coupling, which nothing else has, and a glass's lie in the tails of its bands. Against 10 measured activation energies of H₂'s reaction with dangling bonds and of the H's loss, with zero-point terms, HSE06 was 0.35 eV off on average (16% of their size). That missed our marks, but beat predicting no change between like cases. The others' mean misses were: HISS 0.36 eV (17%), r²SCAN 0.39 eV (18%). At the Si and Ge of a channel, its barriers counted from H₂ in the gas were on average 0.33 eV too low (21%), and its energies to free an H atom 0.48 eV too high (18%). Some of the measured barriers count from H₂ dissolved in the oxide, which could move that first error by 0.1 eV (6%) either way. Those are all in Si, SiGe, SiC or SiO₂, and no other material's, passivant's or step's energy was checked. r²SCAN's anharmonic X–H stretches were on average 2.6% from 12 measured ones, some of them on free surfaces. That failed our check, as it did no better between like cases than predicting no change. Against 10 measured levels of dangling bonds at Si and SiC under SiO₂, HSE06 was 0.58 eV off on average (28% of the gap). That failed our check, as it did no better between like cases than predicting no change. On Si its +1/0 levels were on average 0.31 eV too low (28%), and its 0/−1 levels 0.13 eV too high (12%). On SiC those of a C adatom over a second-layer C, which may not be the measured centre, were 2.01 eV too high (62%). Against 46 measured levels of main-group defects in bulk crystals, placed in the middle of such stacks' channels, HSE06 gave a value for 43, and was 0.13 eV off on average (7% of the gap). That missed our marks, but beat predicting no change between like cases. Against 24 measured levels of transition metals placed likewise, HSE06 was 0.18 eV off on average (13% of the gap). That passed our check. Against 9 measured levels in insulators, which are less surely assigned, HSE06 gave a value for 7, and was 0.54 eV off on average (8% of the insulator's calculated gap), mostly too low. That missed our marks, but beat predicting no change between like cases. Against 36 measured valence offsets at insulators, HSE06 was 0.73 eV off on average (36% of their size), mostly too low. That missed our marks, but beat predicting no change between like cases. HSE06's isotropic hyperfine couplings were a median of 22% from 9 measured ones. That missed our marks, but beat predicting no change between like cases."], "members": [{"member": "at a depth of 0.1 Å (O83, which was bonded to one Al, one Ga and one In)", "note": "At mid-gap HSE06 has the charge +4 when bare, and +6 with the passivant. In HSE06's charge +6, +5, +4 and +3 the passivant isn't bonded to N271, as it is in the rest. A level between the two sorts moves the passivant, which may have a barrier. Bare: In HSE06 these atoms have left their sites in the clean stack, by up to 5.1 Å: in charge +5 and +2, N271; in charge +4 and +3, N271 and O117. The energies and levels of such a charge include that rearrangement. Bare: In charge +4 the atoms ended in different forms in HSE06 and r²SCAN, so part of their difference is one of structure. Bare: In HSE06's charge +5, +4, +3 and +2 the stack has rebonded well beyond the defect, and an atom over 5 Å away has moved by over 1 Å. Its energy and levels include that rearrangement. Bare: In HSE06 the far atoms' potential fits the model of charge +4 and +3 poorly, so its correction is less sure. With the passivant: In HSE06 these atoms have left their sites in the clean stack, by up to 5.2 Å: in charge +6, N271 and O246; in charge +5, N271, O117 and O246; in charge +4, N271 and O117; in charge +3 and +2, O204. The energies and levels of such a charge include that rearrangement. With the passivant: In charge +1 the atoms ended in different forms in HSE06 and r²SCAN, so part of their difference is one of structure. With the passivant: In HSE06's charge +4 the stack has rebonded well beyond the defect, and an atom over 5 Å away has moved by over 1 Å. Its energy and levels include that rearrangement. With the passivant: In HSE06 the far atoms' potential fits the model of charge +6 and +5 poorly, so its correction is less sure.", "r²SCAN": -0.75}, {"member": "at a depth of 2.4 Å (O253, which was bonded to two Ga and one Zn)", "note": "At mid-gap HSE06 has the charge +5 when bare, and +5 with the passivant. Bare: In HSE06's charge +5 the atoms that have moved or rebonded reach nearly or right across the cell, so that form may need its own periodic images. In HSE06's charge +6, +5, +4 and +1 the passivant isn't bonded to N271, as it is in the rest. A level between the two sorts moves the passivant, which may have a barrier. Bare: In HSE06 these atoms have left their sites in the clean stack, by up to 3.7 Å: in charge +5, N271, Zn53, O83 and O204; in charge +4, N271, Zn53 and O204; in charge +3, O204; in charge +2, Zn53; in charge +1, O83. The energies and levels of such a charge include that rearrangement. Bare: In charge +4 the atoms ended in different forms in HSE06 and r²SCAN, so part of their difference is one of structure. With the passivant: In HSE06 these atoms have left their sites in the clean stack, by up to 3.7 Å: in charge +6, N271, O83 and O204; in charge +5, N271 and O204; in charge +4, O204; in charge +3, O83; in charge +2, N271 and O83. The energies and levels of such a charge include that rearrangement. With the passivant: In charge +6, +5 and +2 the atoms ended in different forms in HSE06 and r²SCAN, so part of their difference is one of structure. With the passivant: In HSE06's charge +6 the stack has rebonded well beyond the defect, and an atom over 5 Å away has moved by over 1 Å. Its energy and levels include that rearrangement. "}, {"member": "at a depth of 6.9 Å (O248, which was bonded to two Zn, one Ga and one In)", "note": "At mid-gap HSE06 has the charge +5 when bare, and +6 with the passivant. Bare: In HSE06's charge +5, +3, +2 and +1 the atoms that have moved or rebonded reach nearly or right across the cell, so that form may need its own periodic images. Bare: In HSE06 these atoms have left their sites in the clean stack, by up to 3.4 Å: in charge +5, N271, O64, O203 and O265; in charge +4, N271, O64 and O265; in charge +3 and +2, O64, O203 and O265; in charge +1, O203 and O265. The energies and levels of such a charge include that rearrangement. Bare: In charge +4, +3, +2 and +1 the atoms ended in different forms in HSE06 and r²SCAN, so part of their difference is one of structure. Bare: In HSE06's charge +5, +4, +3, +2 and +1 the stack has rebonded well beyond the defect, and an atom over 5 Å away has moved by over 1 Å. Its energy and levels include that rearrangement. With the passivant: In HSE06 these atoms have left their sites in the clean stack, by up to 3.7 Å: in charge +6, +5 and +4, N271, O64, O203 and O265; in charge +3, O64, O203 and O265. The energies and levels of such a charge include that rearrangement. With the passivant: In charge +6 and +3 the atoms ended in different forms in HSE06 and r²SCAN, so part of their difference is one of structure. With the passivant: In HSE06's charge +6, +5, +4 and +3 the stack has rebonded well beyond the defect, and an atom over 5 Å away has moved by over 1 Å. Its energy and levels include that rearrangement. With the passivant: In HSE06 the far atoms' potential fits the model of charge +6 poorly, so its correction is less sure.", "HSE06": -1.58}]}, {"quantity": "the level +6/+5 with the passivant, in eV over the valence edge of amorphous In₃GaZn₂O₈", "methods_and_checks": ["Plane-wave PAW DFT, with waves that fade out about a cutoff of 510 eV and end at 561, the one k-point (¼, ¼, ¼) and 0.01 eV of Gaussian smearing. The meta-GGA r²SCAN and the screened hybrid HSE06 each relaxed all the atoms, at a fixed lattice. The learned potential PET-MAD proposed the forms. Each defect is in its lowest held charge, and a group such as OH is whole unless a note says otherwise. A layer's band edges are calculated apart, in the same functional on a k-mesh, and lined up by the potential at its inner atoms. They are the bulk material's, and lack a thin layer's confinement, though a monolayer's are those of the lone sheet. A crystal's have r²SCAN's shift from spin–orbit coupling, which nothing else has, and a glass's lie in the tails of its bands. Against 10 measured activation energies of H₂'s reaction with dangling bonds and of the H's loss, with zero-point terms, HSE06 was 0.35 eV off on average (16% of their size). That missed our marks, but beat predicting no change between like cases. The others' mean misses were: HISS 0.36 eV (17%), r²SCAN 0.39 eV (18%). At the Si and Ge of a channel, its barriers counted from H₂ in the gas were on average 0.33 eV too low (21%), and its energies to free an H atom 0.48 eV too high (18%). Some of the measured barriers count from H₂ dissolved in the oxide, which could move that first error by 0.1 eV (6%) either way. Those are all in Si, SiGe, SiC or SiO₂, and no other material's, passivant's or step's energy was checked. r²SCAN's anharmonic X–H stretches were on average 2.6% from 12 measured ones, some of them on free surfaces. That failed our check, as it did no better between like cases than predicting no change. Against 10 measured levels of dangling bonds at Si and SiC under SiO₂, HSE06 was 0.58 eV off on average (28% of the gap). That failed our check, as it did no better between like cases than predicting no change. On Si its +1/0 levels were on average 0.31 eV too low (28%), and its 0/−1 levels 0.13 eV too high (12%). On SiC those of a C adatom over a second-layer C, which may not be the measured centre, were 2.01 eV too high (62%). Against 46 measured levels of main-group defects in bulk crystals, placed in the middle of such stacks' channels, HSE06 gave a value for 43, and was 0.13 eV off on average (7% of the gap). That missed our marks, but beat predicting no change between like cases. Against 24 measured levels of transition metals placed likewise, HSE06 was 0.18 eV off on average (13% of the gap). That passed our check. Against 9 measured levels in insulators, which are less surely assigned, HSE06 gave a value for 7, and was 0.54 eV off on average (8% of the insulator's calculated gap), mostly too low. That missed our marks, but beat predicting no change between like cases. Against 36 measured valence offsets at insulators, HSE06 was 0.73 eV off on average (36% of their size), mostly too low. That missed our marks, but beat predicting no change between like cases. HSE06's isotropic hyperfine couplings were a median of 22% from 9 measured ones. That missed our marks, but beat predicting no change between like cases."], "members": [{"member": "at a depth of 0.1 Å (O83, which was bonded to one Al, one Ga and one In)", "note": "In HSE06's charge +6, +5, +4 and +3 the passivant isn't bonded to N271, as it is in the rest. A level between the two sorts moves the passivant, which may have a barrier. Bare: In HSE06 these atoms have left their sites in the clean stack, by up to 5.1 Å: in charge +5 and +2, N271; in charge +4 and +3, N271 and O117. The energies and levels of such a charge include that rearrangement. Bare: In charge +4 the atoms ended in different forms in HSE06 and r²SCAN, so part of their difference is one of structure. Bare: In HSE06's charge +5, +4, +3 and +2 the stack has rebonded well beyond the defect, and an atom over 5 Å away has moved by over 1 Å. Its energy and levels include that rearrangement. Bare: In HSE06 the far atoms' potential fits the model of charge +4 and +3 poorly, so its correction is less sure. With the passivant: In HSE06 these atoms have left their sites in the clean stack, by up to 5.2 Å: in charge +6, N271 and O246; in charge +5, N271, O117 and O246; in charge +4, N271 and O117; in charge +3 and +2, O204. The energies and levels of such a charge include that rearrangement. With the passivant: In charge +1 the atoms ended in different forms in HSE06 and r²SCAN, so part of their difference is one of structure. With the passivant: In HSE06's charge +4 the stack has rebonded well beyond the defect, and an atom over 5 Å away has moved by over 1 Å. Its energy and levels include that rearrangement. With the passivant: In HSE06 the far atoms' potential fits the model of charge +6 and +5 poorly, so its correction is less sure.", "HSE06": 1.2, "HISS": 1.62, "TASK": 0.09, "r²SCAN": -0.11}, {"member": "at a depth of 2.4 Å (O253, which was bonded to two Ga and one Zn)", "note": "In HSE06's charge +6, +5, +4 and +1 the passivant isn't bonded to N271, as it is in the rest. A level between the two sorts moves the passivant, which may have a barrier. Bare: In HSE06 these atoms have left their sites in the clean stack, by up to 3.7 Å: in charge +5, N271, Zn53, O83 and O204; in charge +4, N271, Zn53 and O204; in charge +3, O204; in charge +2, Zn53; in charge +1, O83. The energies and levels of such a charge include that rearrangement. Bare: In charge +4 the atoms ended in different forms in HSE06 and r²SCAN, so part of their difference is one of structure. With the passivant: In HSE06 these atoms have left their sites in the clean stack, by up to 3.7 Å: in charge +6, N271, O83 and O204; in charge +5, N271 and O204; in charge +4, O204; in charge +3, O83; in charge +2, N271 and O83. The energies and levels of such a charge include that rearrangement. With the passivant: In charge +6, +5 and +2 the atoms ended in different forms in HSE06 and r²SCAN, so part of their difference is one of structure. With the passivant: In HSE06's charge +6 the stack has rebonded well beyond the defect, and an atom over 5 Å away has moved by over 1 Å. Its energy and levels include that rearrangement. ", "TASK": 0.03}, {"member": "at a depth of 6.9 Å (O248, which was bonded to two Zn, one Ga and one In)", "note": "Bare: In HSE06 these atoms have left their sites in the clean stack, by up to 3.4 Å: in charge +5, N271, O64, O203 and O265; in charge +4, N271, O64 and O265; in charge +3 and +2, O64, O203 and O265; in charge +1, O203 and O265. The energies and levels of such a charge include that rearrangement. Bare: In charge +4, +3, +2 and +1 the atoms ended in different forms in HSE06 and r²SCAN, so part of their difference is one of structure. Bare: In HSE06's charge +5, +4, +3, +2 and +1 the stack has rebonded well beyond the defect, and an atom over 5 Å away has moved by over 1 Å. Its energy and levels include that rearrangement. With the passivant: In HSE06 these atoms have left their sites in the clean stack, by up to 3.7 Å: in charge +6, +5 and +4, N271, O64, O203 and O265; in charge +3, O64, O203 and O265. The energies and levels of such a charge include that rearrangement. With the passivant: In charge +6 and +3 the atoms ended in different forms in HSE06 and r²SCAN, so part of their difference is one of structure. With the passivant: In HSE06's charge +6, +5, +4 and +3 the stack has rebonded well beyond the defect, and an atom over 5 Å away has moved by over 1 Å. Its energy and levels include that rearrangement. With the passivant: In HSE06 the far atoms' potential fits the model of charge +6 poorly, so its correction is less sure."}]}, {"quantity": "the level +5/+4 with the passivant, in eV over the valence edge of amorphous In₃GaZn₂O₈", "methods_and_checks": ["Plane-wave PAW DFT, with waves that fade out about a cutoff of 510 eV and end at 561, the one k-point (¼, ¼, ¼) and 0.01 eV of Gaussian smearing. The meta-GGA r²SCAN and the screened hybrid HSE06 each relaxed all the atoms, at a fixed lattice. The learned potential PET-MAD proposed the forms. Each defect is in its lowest held charge, and a group such as OH is whole unless a note says otherwise. A layer's band edges are calculated apart, in the same functional on a k-mesh, and lined up by the potential at its inner atoms. They are the bulk material's, and lack a thin layer's confinement, though a monolayer's are those of the lone sheet. A crystal's have r²SCAN's shift from spin–orbit coupling, which nothing else has, and a glass's lie in the tails of its bands. Against 10 measured activation energies of H₂'s reaction with dangling bonds and of the H's loss, with zero-point terms, HSE06 was 0.35 eV off on average (16% of their size). That missed our marks, but beat predicting no change between like cases. The others' mean misses were: HISS 0.36 eV (17%), r²SCAN 0.39 eV (18%). At the Si and Ge of a channel, its barriers counted from H₂ in the gas were on average 0.33 eV too low (21%), and its energies to free an H atom 0.48 eV too high (18%). Some of the measured barriers count from H₂ dissolved in the oxide, which could move that first error by 0.1 eV (6%) either way. Those are all in Si, SiGe, SiC or SiO₂, and no other material's, passivant's or step's energy was checked. r²SCAN's anharmonic X–H stretches were on average 2.6% from 12 measured ones, some of them on free surfaces. That failed our check, as it did no better between like cases than predicting no change. Against 10 measured levels of dangling bonds at Si and SiC under SiO₂, HSE06 was 0.58 eV off on average (28% of the gap). That failed our check, as it did no better between like cases than predicting no change. On Si its +1/0 levels were on average 0.31 eV too low (28%), and its 0/−1 levels 0.13 eV too high (12%). On SiC those of a C adatom over a second-layer C, which may not be the measured centre, were 2.01 eV too high (62%). Against 46 measured levels of main-group defects in bulk crystals, placed in the middle of such stacks' channels, HSE06 gave a value for 43, and was 0.13 eV off on average (7% of the gap). That missed our marks, but beat predicting no change between like cases. Against 24 measured levels of transition metals placed likewise, HSE06 was 0.18 eV off on average (13% of the gap). That passed our check. Against 9 measured levels in insulators, which are less surely assigned, HSE06 gave a value for 7, and was 0.54 eV off on average (8% of the insulator's calculated gap), mostly too low. That missed our marks, but beat predicting no change between like cases. Against 36 measured valence offsets at insulators, HSE06 was 0.73 eV off on average (36% of their size), mostly too low. That missed our marks, but beat predicting no change between like cases. HSE06's isotropic hyperfine couplings were a median of 22% from 9 measured ones. That missed our marks, but beat predicting no change between like cases."], "members": [{"member": "at a depth of 0.1 Å (O83, which was bonded to one Al, one Ga and one In)", "note": "In HSE06 these two charges are never the lowest together. In HSE06's charge +6, +5, +4 and +3 the passivant isn't bonded to N271, as it is in the rest. A level between the two sorts moves the passivant, which may have a barrier. Bare: In HSE06 these atoms have left their sites in the clean stack, by up to 5.1 Å: in charge +5 and +2, N271; in charge +4 and +3, N271 and O117. The energies and levels of such a charge include that rearrangement. Bare: In charge +4 the atoms ended in different forms in HSE06 and r²SCAN, so part of their difference is one of structure. Bare: In HSE06's charge +5, +4, +3 and +2 the stack has rebonded well beyond the defect, and an atom over 5 Å away has moved by over 1 Å. Its energy and levels include that rearrangement. Bare: In HSE06 the far atoms' potential fits the model of charge +4 and +3 poorly, so its correction is less sure. With the passivant: In HSE06 these atoms have left their sites in the clean stack, by up to 5.2 Å: in charge +6, N271 and O246; in charge +5, N271, O117 and O246; in charge +4, N271 and O117; in charge +3 and +2, O204. The energies and levels of such a charge include that rearrangement. With the passivant: In charge +1 the atoms ended in different forms in HSE06 and r²SCAN, so part of their difference is one of structure. With the passivant: In HSE06's charge +4 the stack has rebonded well beyond the defect, and an atom over 5 Å away has moved by over 1 Å. Its energy and levels include that rearrangement. With the passivant: In HSE06 the far atoms' potential fits the model of charge +6 and +5 poorly, so its correction is less sure.", "HSE06": 2.1, "HISS": 2.56, "TASK": 0.66, "r²SCAN": 1.05}, {"member": "at a depth of 2.4 Å (O253, which was bonded to two Ga and one Zn)", "note": "In HSE06 these two charges are never the lowest together. In HSE06's charge +6, +5, +4 and +1 the passivant isn't bonded to N271, as it is in the rest. A level between the two sorts moves the passivant, which may have a barrier. Bare: In HSE06 these atoms have left their sites in the clean stack, by up to 3.7 Å: in charge +5, N271, Zn53, O83 and O204; in charge +4, N271, Zn53 and O204; in charge +3, O204; in charge +2, Zn53; in charge +1, O83. The energies and levels of such a charge include that rearrangement. Bare: In charge +4 the atoms ended in different forms in HSE06 and r²SCAN, so part of their difference is one of structure. With the passivant: In HSE06 these atoms have left their sites in the clean stack, by up to 3.7 Å: in charge +6, N271, O83 and O204; in charge +5, N271 and O204; in charge +4, O204; in charge +3, O83; in charge +2, N271 and O83. The energies and levels of such a charge include that rearrangement. With the passivant: In charge +6, +5 and +2 the atoms ended in different forms in HSE06 and r²SCAN, so part of their difference is one of structure. With the passivant: In HSE06's charge +6 the stack has rebonded well beyond the defect, and an atom over 5 Å away has moved by over 1 Å. Its energy and levels include that rearrangement. "}, {"member": "at a depth of 6.9 Å (O248, which was bonded to two Zn, one Ga and one In)", "note": "In HSE06 these two charges are never the lowest together. Bare: In HSE06 these atoms have left their sites in the clean stack, by up to 3.4 Å: in charge +5, N271, O64, O203 and O265; in charge +4, N271, O64 and O265; in charge +3 and +2, O64, O203 and O265; in charge +1, O203 and O265. The energies and levels of such a charge include that rearrangement. Bare: In charge +4, +3, +2 and +1 the atoms ended in different forms in HSE06 and r²SCAN, so part of their difference is one of structure. Bare: In HSE06's charge +5, +4, +3, +2 and +1 the stack has rebonded well beyond the defect, and an atom over 5 Å away has moved by over 1 Å. Its energy and levels include that rearrangement. With the passivant: In HSE06 these atoms have left their sites in the clean stack, by up to 3.7 Å: in charge +6, +5 and +4, N271, O64, O203 and O265; in charge +3, O64, O203 and O265. The energies and levels of such a charge include that rearrangement. With the passivant: In charge +6 and +3 the atoms ended in different forms in HSE06 and r²SCAN, so part of their difference is one of structure. With the passivant: In HSE06's charge +6, +5, +4 and +3 the stack has rebonded well beyond the defect, and an atom over 5 Å away has moved by over 1 Å. Its energy and levels include that rearrangement. With the passivant: In HSE06 the far atoms' potential fits the model of charge +6 poorly, so its correction is less sure."}]}, {"quantity": "the level +5/0 with the passivant, in eV over the valence edge of amorphous In₃GaZn₂O₈", "methods_and_checks": ["Plane-wave PAW DFT, with waves that fade out about a cutoff of 510 eV and end at 561, the one k-point (¼, ¼, ¼) and 0.01 eV of Gaussian smearing. The meta-GGA r²SCAN and the screened hybrid HSE06 each relaxed all the atoms, at a fixed lattice. The learned potential PET-MAD proposed the forms. Each defect is in its lowest held charge, and a group such as OH is whole unless a note says otherwise. A layer's band edges are calculated apart, in the same functional on a k-mesh, and lined up by the potential at its inner atoms. They are the bulk material's, and lack a thin layer's confinement, though a monolayer's are those of the lone sheet. A crystal's have r²SCAN's shift from spin–orbit coupling, which nothing else has, and a glass's lie in the tails of its bands. Against 10 measured activation energies of H₂'s reaction with dangling bonds and of the H's loss, with zero-point terms, HSE06 was 0.35 eV off on average (16% of their size). That missed our marks, but beat predicting no change between like cases. The others' mean misses were: HISS 0.36 eV (17%), r²SCAN 0.39 eV (18%). At the Si and Ge of a channel, its barriers counted from H₂ in the gas were on average 0.33 eV too low (21%), and its energies to free an H atom 0.48 eV too high (18%). Some of the measured barriers count from H₂ dissolved in the oxide, which could move that first error by 0.1 eV (6%) either way. Those are all in Si, SiGe, SiC or SiO₂, and no other material's, passivant's or step's energy was checked. r²SCAN's anharmonic X–H stretches were on average 2.6% from 12 measured ones, some of them on free surfaces. That failed our check, as it did no better between like cases than predicting no change. Against 10 measured levels of dangling bonds at Si and SiC under SiO₂, HSE06 was 0.58 eV off on average (28% of the gap). That failed our check, as it did no better between like cases than predicting no change. On Si its +1/0 levels were on average 0.31 eV too low (28%), and its 0/−1 levels 0.13 eV too high (12%). On SiC those of a C adatom over a second-layer C, which may not be the measured centre, were 2.01 eV too high (62%). Against 46 measured levels of main-group defects in bulk crystals, placed in the middle of such stacks' channels, HSE06 gave a value for 43, and was 0.13 eV off on average (7% of the gap). That missed our marks, but beat predicting no change between like cases. Against 24 measured levels of transition metals placed likewise, HSE06 was 0.18 eV off on average (13% of the gap). That passed our check. Against 9 measured levels in insulators, which are less surely assigned, HSE06 gave a value for 7, and was 0.54 eV off on average (8% of the insulator's calculated gap), mostly too low. That missed our marks, but beat predicting no change between like cases. Against 36 measured valence offsets at insulators, HSE06 was 0.73 eV off on average (36% of their size), mostly too low. That missed our marks, but beat predicting no change between like cases. HSE06's isotropic hyperfine couplings were a median of 22% from 9 measured ones. That missed our marks, but beat predicting no change between like cases."], "members": [{"member": "at a depth of 0.1 Å (O83, which was bonded to one Al, one Ga and one In)", "note": "In HSE06's charge +6, +5, +4 and +3 the passivant isn't bonded to N271, as it is in the rest. A level between the two sorts moves the passivant, which may have a barrier. Bare: In HSE06 these atoms have left their sites in the clean stack, by up to 5.1 Å: in charge +5 and +2, N271; in charge +4 and +3, N271 and O117. The energies and levels of such a charge include that rearrangement. Bare: In charge +4 the atoms ended in different forms in HSE06 and r²SCAN, so part of their difference is one of structure. Bare: In HSE06's charge +5, +4, +3 and +2 the stack has rebonded well beyond the defect, and an atom over 5 Å away has moved by over 1 Å. Its energy and levels include that rearrangement. Bare: In HSE06 the far atoms' potential fits the model of charge +4 and +3 poorly, so its correction is less sure. With the passivant: In HSE06 these atoms have left their sites in the clean stack, by up to 5.2 Å: in charge +6, N271 and O246; in charge +5, N271, O117 and O246; in charge +4, N271 and O117; in charge +3 and +2, O204. The energies and levels of such a charge include that rearrangement. With the passivant: In charge +1 the atoms ended in different forms in HSE06 and r²SCAN, so part of their difference is one of structure. With the passivant: In HSE06's charge +4 the stack has rebonded well beyond the defect, and an atom over 5 Å away has moved by over 1 Å. Its energy and levels include that rearrangement. With the passivant: In HSE06 the far atoms' potential fits the model of charge +6 and +5 poorly, so its correction is less sure.", "HSE06": 1.6, "HISS": 2.11, "TASK": 0.61, "r²SCAN": 0.64}, {"member": "at a depth of 2.4 Å (O253, which was bonded to two Ga and one Zn)", "note": "In HSE06's charge +6, +5, +4 and +1 the passivant isn't bonded to N271, as it is in the rest. A level between the two sorts moves the passivant, which may have a barrier. Bare: In HSE06 these atoms have left their sites in the clean stack, by up to 3.7 Å: in charge +5, N271, Zn53, O83 and O204; in charge +4, N271, Zn53 and O204; in charge +3, O204; in charge +2, Zn53; in charge +1, O83. The energies and levels of such a charge include that rearrangement. Bare: In charge +4 the atoms ended in different forms in HSE06 and r²SCAN, so part of their difference is one of structure. With the passivant: In HSE06 these atoms have left their sites in the clean stack, by up to 3.7 Å: in charge +6, N271, O83 and O204; in charge +5, N271 and O204; in charge +4, O204; in charge +3, O83; in charge +2, N271 and O83. The energies and levels of such a charge include that rearrangement. With the passivant: In charge +6, +5 and +2 the atoms ended in different forms in HSE06 and r²SCAN, so part of their difference is one of structure. With the passivant: In HSE06's charge +6 the stack has rebonded well beyond the defect, and an atom over 5 Å away has moved by over 1 Å. Its energy and levels include that rearrangement. ", "HSE06": 1.27, "HISS": 1.73, "TASK": 0.29, "r²SCAN": 0.36}, {"member": "at a depth of 6.9 Å (O248, which was bonded to two Zn, one Ga and one In)", "note": "Bare: In HSE06 these atoms have left their sites in the clean stack, by up to 3.4 Å: in charge +5, N271, O64, O203 and O265; in charge +4, N271, O64 and O265; in charge +3 and +2, O64, O203 and O265; in charge +1, O203 and O265. The energies and levels of such a charge include that rearrangement. Bare: In charge +4, +3, +2 and +1 the atoms ended in different forms in HSE06 and r²SCAN, so part of their difference is one of structure. Bare: In HSE06's charge +5, +4, +3, +2 and +1 the stack has rebonded well beyond the defect, and an atom over 5 Å away has moved by over 1 Å. Its energy and levels include that rearrangement. With the passivant: In HSE06 these atoms have left their sites in the clean stack, by up to 3.7 Å: in charge +6, +5 and +4, N271, O64, O203 and O265; in charge +3, O64, O203 and O265. The energies and levels of such a charge include that rearrangement. With the passivant: In charge +6 and +3 the atoms ended in different forms in HSE06 and r²SCAN, so part of their difference is one of structure. With the passivant: In HSE06's charge +6, +5, +4 and +3 the stack has rebonded well beyond the defect, and an atom over 5 Å away has moved by over 1 Å. Its energy and levels include that rearrangement. With the passivant: In HSE06 the far atoms' potential fits the model of charge +6 poorly, so its correction is less sure.", "HSE06": 1.56, "HISS": 2.05, "TASK": 0.46, "r²SCAN": 0.61}], "agreement": {"margin": 0.05, "HISS against HSE06": {"on_each_member's_sign": {"agree": 3, "disagree": 0}, "on_each_pair's_order": {"agree": 2, "disagree": 0, "too_close_to_tell": 1}, "mean_difference": 0.487, "mean_absolute_difference_as_percent_of_the_mean_size": 33.0, "mean_absolute_difference_in_changes_between_members_as_percent_of_their_mean_size": 15.2}, "TASK against HSE06": {"on_each_member's_sign": {"agree": 3, "disagree": 0}, "on_each_pair's_order": {"agree": 2, "disagree": 0, "too_close_to_tell": 1}, "mean_difference": -1.02, "mean_absolute_difference_as_percent_of_the_mean_size": 69.3, "mean_absolute_difference_in_changes_between_members_as_percent_of_their_mean_size": 36.4}, "r²SCAN against HSE06": {"on_each_member's_sign": {"agree": 3, "disagree": 0}, "on_each_pair's_order": {"agree": 2, "disagree": 0, "too_close_to_tell": 1}, "mean_absolute_difference_as_percent_of_the_mean_size": 63.7, "mean_absolute_difference_in_changes_between_members_as_percent_of_their_mean_size": 15.2}}}, {"quantity": "the level +4/+3 with the passivant, in eV over the valence edge of amorphous In₃GaZn₂O₈", "methods_and_checks": ["Plane-wave PAW DFT, with waves that fade out about a cutoff of 510 eV and end at 561, the one k-point (¼, ¼, ¼) and 0.01 eV of Gaussian smearing. The meta-GGA r²SCAN and the screened hybrid HSE06 each relaxed all the atoms, at a fixed lattice. The learned potential PET-MAD proposed the forms. Each defect is in its lowest held charge, and a group such as OH is whole unless a note says otherwise. A layer's band edges are calculated apart, in the same functional on a k-mesh, and lined up by the potential at its inner atoms. They are the bulk material's, and lack a thin layer's confinement, though a monolayer's are those of the lone sheet. A crystal's have r²SCAN's shift from spin–orbit coupling, which nothing else has, and a glass's lie in the tails of its bands. Against 10 measured activation energies of H₂'s reaction with dangling bonds and of the H's loss, with zero-point terms, HSE06 was 0.35 eV off on average (16% of their size). That missed our marks, but beat predicting no change between like cases. The others' mean misses were: HISS 0.36 eV (17%), r²SCAN 0.39 eV (18%). At the Si and Ge of a channel, its barriers counted from H₂ in the gas were on average 0.33 eV too low (21%), and its energies to free an H atom 0.48 eV too high (18%). Some of the measured barriers count from H₂ dissolved in the oxide, which could move that first error by 0.1 eV (6%) either way. Those are all in Si, SiGe, SiC or SiO₂, and no other material's, passivant's or step's energy was checked. r²SCAN's anharmonic X–H stretches were on average 2.6% from 12 measured ones, some of them on free surfaces. That failed our check, as it did no better between like cases than predicting no change. Against 10 measured levels of dangling bonds at Si and SiC under SiO₂, HSE06 was 0.58 eV off on average (28% of the gap). That failed our check, as it did no better between like cases than predicting no change. On Si its +1/0 levels were on average 0.31 eV too low (28%), and its 0/−1 levels 0.13 eV too high (12%). On SiC those of a C adatom over a second-layer C, which may not be the measured centre, were 2.01 eV too high (62%). Against 46 measured levels of main-group defects in bulk crystals, placed in the middle of such stacks' channels, HSE06 gave a value for 43, and was 0.13 eV off on average (7% of the gap). That missed our marks, but beat predicting no change between like cases. Against 24 measured levels of transition metals placed likewise, HSE06 was 0.18 eV off on average (13% of the gap). That passed our check. Against 9 measured levels in insulators, which are less surely assigned, HSE06 gave a value for 7, and was 0.54 eV off on average (8% of the insulator's calculated gap), mostly too low. That missed our marks, but beat predicting no change between like cases. Against 36 measured valence offsets at insulators, HSE06 was 0.73 eV off on average (36% of their size), mostly too low. That missed our marks, but beat predicting no change between like cases. HSE06's isotropic hyperfine couplings were a median of 22% from 9 measured ones. That missed our marks, but beat predicting no change between like cases."], "members": [{"member": "at a depth of 0.1 Å (O83, which was bonded to one Al, one Ga and one In)", "note": "In HSE06 these two charges are never the lowest together. In HSE06's charge +6, +5, +4 and +3 the passivant isn't bonded to N271, as it is in the rest. A level between the two sorts moves the passivant, which may have a barrier. Bare: In HSE06 these atoms have left their sites in the clean stack, by up to 5.1 Å: in charge +5 and +2, N271; in charge +4 and +3, N271 and O117. The energies and levels of such a charge include that rearrangement. Bare: In charge +4 the atoms ended in different forms in HSE06 and r²SCAN, so part of their difference is one of structure. Bare: In HSE06's charge +5, +4, +3 and +2 the stack has rebonded well beyond the defect, and an atom over 5 Å away has moved by over 1 Å. Its energy and levels include that rearrangement. Bare: In HSE06 the far atoms' potential fits the model of charge +4 and +3 poorly, so its correction is less sure. With the passivant: In HSE06 these atoms have left their sites in the clean stack, by up to 5.2 Å: in charge +6, N271 and O246; in charge +5, N271, O117 and O246; in charge +4, N271 and O117; in charge +3 and +2, O204. The energies and levels of such a charge include that rearrangement. With the passivant: In charge +1 the atoms ended in different forms in HSE06 and r²SCAN, so part of their difference is one of structure. With the passivant: In HSE06's charge +4 the stack has rebonded well beyond the defect, and an atom over 5 Å away has moved by over 1 Å. Its energy and levels include that rearrangement. With the passivant: In HSE06 the far atoms' potential fits the model of charge +6 and +5 poorly, so its correction is less sure.", "HSE06": 1.92, "HISS": 2.64, "TASK": 1.48, "r²SCAN": 0.87}, {"member": "at a depth of 2.4 Å (O253, which was bonded to two Ga and one Zn)", "note": "In HSE06 these two charges are never the lowest together. In HSE06's charge +6, +5, +4 and +1 the passivant isn't bonded to N271, as it is in the rest. A level between the two sorts moves the passivant, which may have a barrier. Bare: In HSE06 these atoms have left their sites in the clean stack, by up to 3.7 Å: in charge +5, N271, Zn53, O83 and O204; in charge +4, N271, Zn53 and O204; in charge +3, O204; in charge +2, Zn53; in charge +1, O83. The energies and levels of such a charge include that rearrangement. Bare: In charge +4 the atoms ended in different forms in HSE06 and r²SCAN, so part of their difference is one of structure. With the passivant: In HSE06 these atoms have left their sites in the clean stack, by up to 3.7 Å: in charge +6, N271, O83 and O204; in charge +5, N271 and O204; in charge +4, O204; in charge +3, O83; in charge +2, N271 and O83. The energies and levels of such a charge include that rearrangement. With the passivant: In charge +6, +5 and +2 the atoms ended in different forms in HSE06 and r²SCAN, so part of their difference is one of structure. With the passivant: In HSE06's charge +6 the stack has rebonded well beyond the defect, and an atom over 5 Å away has moved by over 1 Å. Its energy and levels include that rearrangement. ", "HSE06": 1.39, "HISS": 1.63, "TASK": 1.0, "r²SCAN": 0.65}, {"member": "at a depth of 6.9 Å (O248, which was bonded to two Zn, one Ga and one In)", "note": "In HSE06 these two charges are never the lowest together. Bare: In HSE06 these atoms have left their sites in the clean stack, by up to 3.4 Å: in charge +5, N271, O64, O203 and O265; in charge +4, N271, O64 and O265; in charge +3 and +2, O64, O203 and O265; in charge +1, O203 and O265. The energies and levels of such a charge include that rearrangement. Bare: In charge +4, +3, +2 and +1 the atoms ended in different forms in HSE06 and r²SCAN, so part of their difference is one of structure. Bare: In HSE06's charge +5, +4, +3, +2 and +1 the stack has rebonded well beyond the defect, and an atom over 5 Å away has moved by over 1 Å. Its energy and levels include that rearrangement. With the passivant: In HSE06 these atoms have left their sites in the clean stack, by up to 3.7 Å: in charge +6, +5 and +4, N271, O64, O203 and O265; in charge +3, O64, O203 and O265. The energies and levels of such a charge include that rearrangement. With the passivant: In charge +6 and +3 the atoms ended in different forms in HSE06 and r²SCAN, so part of their difference is one of structure. With the passivant: In HSE06's charge +6, +5, +4 and +3 the stack has rebonded well beyond the defect, and an atom over 5 Å away has moved by over 1 Å. Its energy and levels include that rearrangement. With the passivant: In HSE06 the far atoms' potential fits the model of charge +6 poorly, so its correction is less sure.", "HSE06": 1.8, "HISS": 2.03, "TASK": 0.71, "r²SCAN": 0.77}], "agreement": {"margin": 0.05, "HISS against HSE06": {"on_each_member's_sign": {"agree": 3, "disagree": 0}, "on_each_pair's_order": {"agree": 3, "disagree": 0}, "mean_difference": 0.397, "mean_absolute_difference_as_percent_of_the_mean_size": 23.3, "mean_absolute_difference_in_changes_between_members_as_percent_of_their_mean_size": 92.5}, "TASK against HSE06": {"on_each_member's_sign": {"agree": 3, "disagree": 0}, "on_each_pair's_order": {"agree": 2, "disagree": 1}, "mean_difference": -0.64, "mean_absolute_difference_as_percent_of_the_mean_size": 37.6, "mean_absolute_difference_in_changes_between_members_as_percent_of_their_mean_size": 132.1}, "r²SCAN against HSE06": {"on_each_member's_sign": {"agree": 3, "disagree": 0}, "on_each_pair's_order": {"agree": 3, "disagree": 0}, "mean_absolute_difference_as_percent_of_the_mean_size": 55.2, "mean_absolute_difference_in_changes_between_members_as_percent_of_their_mean_size": 58.5}}}, {"quantity": "the level +3/+2 with the passivant, in eV over the valence edge of amorphous In₃GaZn₂O₈", "methods_and_checks": ["Plane-wave PAW DFT, with waves that fade out about a cutoff of 510 eV and end at 561, the one k-point (¼, ¼, ¼) and 0.01 eV of Gaussian smearing. The meta-GGA r²SCAN and the screened hybrid HSE06 each relaxed all the atoms, at a fixed lattice. The learned potential PET-MAD proposed the forms. Each defect is in its lowest held charge, and a group such as OH is whole unless a note says otherwise. A layer's band edges are calculated apart, in the same functional on a k-mesh, and lined up by the potential at its inner atoms. They are the bulk material's, and lack a thin layer's confinement, though a monolayer's are those of the lone sheet. A crystal's have r²SCAN's shift from spin–orbit coupling, which nothing else has, and a glass's lie in the tails of its bands. Against 10 measured activation energies of H₂'s reaction with dangling bonds and of the H's loss, with zero-point terms, HSE06 was 0.35 eV off on average (16% of their size). That missed our marks, but beat predicting no change between like cases. The others' mean misses were: HISS 0.36 eV (17%), r²SCAN 0.39 eV (18%). At the Si and Ge of a channel, its barriers counted from H₂ in the gas were on average 0.33 eV too low (21%), and its energies to free an H atom 0.48 eV too high (18%). Some of the measured barriers count from H₂ dissolved in the oxide, which could move that first error by 0.1 eV (6%) either way. Those are all in Si, SiGe, SiC or SiO₂, and no other material's, passivant's or step's energy was checked. r²SCAN's anharmonic X–H stretches were on average 2.6% from 12 measured ones, some of them on free surfaces. That failed our check, as it did no better between like cases than predicting no change. Against 10 measured levels of dangling bonds at Si and SiC under SiO₂, HSE06 was 0.58 eV off on average (28% of the gap). That failed our check, as it did no better between like cases than predicting no change. On Si its +1/0 levels were on average 0.31 eV too low (28%), and its 0/−1 levels 0.13 eV too high (12%). On SiC those of a C adatom over a second-layer C, which may not be the measured centre, were 2.01 eV too high (62%). Against 46 measured levels of main-group defects in bulk crystals, placed in the middle of such stacks' channels, HSE06 gave a value for 43, and was 0.13 eV off on average (7% of the gap). That missed our marks, but beat predicting no change between like cases. Against 24 measured levels of transition metals placed likewise, HSE06 was 0.18 eV off on average (13% of the gap). That passed our check. Against 9 measured levels in insulators, which are less surely assigned, HSE06 gave a value for 7, and was 0.54 eV off on average (8% of the insulator's calculated gap), mostly too low. That missed our marks, but beat predicting no change between like cases. Against 36 measured valence offsets at insulators, HSE06 was 0.73 eV off on average (36% of their size), mostly too low. That missed our marks, but beat predicting no change between like cases. HSE06's isotropic hyperfine couplings were a median of 22% from 9 measured ones. That missed our marks, but beat predicting no change between like cases."], "members": [{"member": "at a depth of 0.1 Å (O83, which was bonded to one Al, one Ga and one In)", "note": "In HSE06 these two charges are never the lowest together. In HSE06's charge +6, +5, +4 and +3 the passivant isn't bonded to N271, as it is in the rest. A level between the two sorts moves the passivant, which may have a barrier. Bare: In HSE06 these atoms have left their sites in the clean stack, by up to 5.1 Å: in charge +5 and +2, N271; in charge +4 and +3, N271 and O117. The energies and levels of such a charge include that rearrangement. Bare: In charge +4 the atoms ended in different forms in HSE06 and r²SCAN, so part of their difference is one of structure. Bare: In HSE06's charge +5, +4, +3 and +2 the stack has rebonded well beyond the defect, and an atom over 5 Å away has moved by over 1 Å. Its energy and levels include that rearrangement. Bare: In HSE06 the far atoms' potential fits the model of charge +4 and +3 poorly, so its correction is less sure. With the passivant: In HSE06 these atoms have left their sites in the clean stack, by up to 5.2 Å: in charge +6, N271 and O246; in charge +5, N271, O117 and O246; in charge +4, N271 and O117; in charge +3 and +2, O204. The energies and levels of such a charge include that rearrangement. With the passivant: In charge +1 the atoms ended in different forms in HSE06 and r²SCAN, so part of their difference is one of structure. With the passivant: In HSE06's charge +4 the stack has rebonded well beyond the defect, and an atom over 5 Å away has moved by over 1 Å. Its energy and levels include that rearrangement. With the passivant: In HSE06 the far atoms' potential fits the model of charge +6 and +5 poorly, so its correction is less sure.", "HSE06": 1.12, "HISS": 1.63, "TASK": 0.04, "r²SCAN": 0.25}, {"member": "at a depth of 2.4 Å (O253, which was bonded to two Ga and one Zn)", "note": "In HSE06 these two charges are never the lowest together. In HSE06's charge +6, +5, +4 and +1 the passivant isn't bonded to N271, as it is in the rest. A level between the two sorts moves the passivant, which may have a barrier. Bare: In HSE06 these atoms have left their sites in the clean stack, by up to 3.7 Å: in charge +5, N271, Zn53, O83 and O204; in charge +4, N271, Zn53 and O204; in charge +3, O204; in charge +2, Zn53; in charge +1, O83. The energies and levels of such a charge include that rearrangement. Bare: In charge +4 the atoms ended in different forms in HSE06 and r²SCAN, so part of their difference is one of structure. With the passivant: In HSE06 these atoms have left their sites in the clean stack, by up to 3.7 Å: in charge +6, N271, O83 and O204; in charge +5, N271 and O204; in charge +4, O204; in charge +3, O83; in charge +2, N271 and O83. The energies and levels of such a charge include that rearrangement. With the passivant: In charge +6, +5 and +2 the atoms ended in different forms in HSE06 and r²SCAN, so part of their difference is one of structure. With the passivant: In HSE06's charge +6 the stack has rebonded well beyond the defect, and an atom over 5 Å away has moved by over 1 Å. Its energy and levels include that rearrangement. ", "HSE06": 1.08, "HISS": 1.42, "TASK": 0.8, "r²SCAN": 0.42}, {"member": "at a depth of 6.9 Å (O248, which was bonded to two Zn, one Ga and one In)", "note": "In HSE06 these two charges are never the lowest together. Bare: In HSE06 these atoms have left their sites in the clean stack, by up to 3.4 Å: in charge +5, N271, O64, O203 and O265; in charge +4, N271, O64 and O265; in charge +3 and +2, O64, O203 and O265; in charge +1, O203 and O265. The energies and levels of such a charge include that rearrangement. Bare: In charge +4, +3, +2 and +1 the atoms ended in different forms in HSE06 and r²SCAN, so part of their difference is one of structure. Bare: In HSE06's charge +5, +4, +3, +2 and +1 the stack has rebonded well beyond the defect, and an atom over 5 Å away has moved by over 1 Å. Its energy and levels include that rearrangement. With the passivant: In HSE06 these atoms have left their sites in the clean stack, by up to 3.7 Å: in charge +6, +5 and +4, N271, O64, O203 and O265; in charge +3, O64, O203 and O265. The energies and levels of such a charge include that rearrangement. With the passivant: In charge +6 and +3 the atoms ended in different forms in HSE06 and r²SCAN, so part of their difference is one of structure. With the passivant: In HSE06's charge +6, +5, +4 and +3 the stack has rebonded well beyond the defect, and an atom over 5 Å away has moved by over 1 Å. Its energy and levels include that rearrangement. With the passivant: In HSE06 the far atoms' potential fits the model of charge +6 poorly, so its correction is less sure.", "r²SCAN": 0.72}]}, {"quantity": "the level +2/+1 with the passivant, in eV over the valence edge of amorphous In₃GaZn₂O₈", "methods_and_checks": ["Plane-wave PAW DFT, with waves that fade out about a cutoff of 510 eV and end at 561, the one k-point (¼, ¼, ¼) and 0.01 eV of Gaussian smearing. The meta-GGA r²SCAN and the screened hybrid HSE06 each relaxed all the atoms, at a fixed lattice. The learned potential PET-MAD proposed the forms. Each defect is in its lowest held charge, and a group such as OH is whole unless a note says otherwise. A layer's band edges are calculated apart, in the same functional on a k-mesh, and lined up by the potential at its inner atoms. They are the bulk material's, and lack a thin layer's confinement, though a monolayer's are those of the lone sheet. A crystal's have r²SCAN's shift from spin–orbit coupling, which nothing else has, and a glass's lie in the tails of its bands. Against 10 measured activation energies of H₂'s reaction with dangling bonds and of the H's loss, with zero-point terms, HSE06 was 0.35 eV off on average (16% of their size). That missed our marks, but beat predicting no change between like cases. The others' mean misses were: HISS 0.36 eV (17%), r²SCAN 0.39 eV (18%). At the Si and Ge of a channel, its barriers counted from H₂ in the gas were on average 0.33 eV too low (21%), and its energies to free an H atom 0.48 eV too high (18%). Some of the measured barriers count from H₂ dissolved in the oxide, which could move that first error by 0.1 eV (6%) either way. Those are all in Si, SiGe, SiC or SiO₂, and no other material's, passivant's or step's energy was checked. r²SCAN's anharmonic X–H stretches were on average 2.6% from 12 measured ones, some of them on free surfaces. That failed our check, as it did no better between like cases than predicting no change. Against 10 measured levels of dangling bonds at Si and SiC under SiO₂, HSE06 was 0.58 eV off on average (28% of the gap). That failed our check, as it did no better between like cases than predicting no change. On Si its +1/0 levels were on average 0.31 eV too low (28%), and its 0/−1 levels 0.13 eV too high (12%). On SiC those of a C adatom over a second-layer C, which may not be the measured centre, were 2.01 eV too high (62%). Against 46 measured levels of main-group defects in bulk crystals, placed in the middle of such stacks' channels, HSE06 gave a value for 43, and was 0.13 eV off on average (7% of the gap). That missed our marks, but beat predicting no change between like cases. Against 24 measured levels of transition metals placed likewise, HSE06 was 0.18 eV off on average (13% of the gap). That passed our check. Against 9 measured levels in insulators, which are less surely assigned, HSE06 gave a value for 7, and was 0.54 eV off on average (8% of the insulator's calculated gap), mostly too low. That missed our marks, but beat predicting no change between like cases. Against 36 measured valence offsets at insulators, HSE06 was 0.73 eV off on average (36% of their size), mostly too low. That missed our marks, but beat predicting no change between like cases. HSE06's isotropic hyperfine couplings were a median of 22% from 9 measured ones. That missed our marks, but beat predicting no change between like cases."], "members": [{"member": "at a depth of 0.1 Å (O83, which was bonded to one Al, one Ga and one In)", "note": "In HSE06 these two charges are never the lowest together. In HSE06's charge +6, +5, +4 and +3 the passivant isn't bonded to N271, as it is in the rest. A level between the two sorts moves the passivant, which may have a barrier. Bare: In HSE06 these atoms have left their sites in the clean stack, by up to 5.1 Å: in charge +5 and +2, N271; in charge +4 and +3, N271 and O117. The energies and levels of such a charge include that rearrangement. Bare: In charge +4 the atoms ended in different forms in HSE06 and r²SCAN, so part of their difference is one of structure. Bare: In HSE06's charge +5, +4, +3 and +2 the stack has rebonded well beyond the defect, and an atom over 5 Å away has moved by over 1 Å. Its energy and levels include that rearrangement. Bare: In HSE06 the far atoms' potential fits the model of charge +4 and +3 poorly, so its correction is less sure. With the passivant: In HSE06 these atoms have left their sites in the clean stack, by up to 5.2 Å: in charge +6, N271 and O246; in charge +5, N271, O117 and O246; in charge +4, N271 and O117; in charge +3 and +2, O204. The energies and levels of such a charge include that rearrangement. With the passivant: In charge +1 the atoms ended in different forms in HSE06 and r²SCAN, so part of their difference is one of structure. With the passivant: In HSE06's charge +4 the stack has rebonded well beyond the defect, and an atom over 5 Å away has moved by over 1 Å. Its energy and levels include that rearrangement. With the passivant: In HSE06 the far atoms' potential fits the model of charge +6 and +5 poorly, so its correction is less sure.", "HISS": 2.84, "TASK": 1.32, "r²SCAN": 1.41}, {"member": "at a depth of 2.4 Å (O253, which was bonded to two Ga and one Zn)", "note": "In HSE06 these two charges are never the lowest together. In HSE06's charge +6, +5, +4 and +1 the passivant isn't bonded to N271, as it is in the rest. A level between the two sorts moves the passivant, which may have a barrier. Bare: In HSE06 these atoms have left their sites in the clean stack, by up to 3.7 Å: in charge +5, N271, Zn53, O83 and O204; in charge +4, N271, Zn53 and O204; in charge +3, O204; in charge +2, Zn53; in charge +1, O83. The energies and levels of such a charge include that rearrangement. Bare: In charge +4 the atoms ended in different forms in HSE06 and r²SCAN, so part of their difference is one of structure. With the passivant: In HSE06 these atoms have left their sites in the clean stack, by up to 3.7 Å: in charge +6, N271, O83 and O204; in charge +5, N271 and O204; in charge +4, O204; in charge +3, O83; in charge +2, N271 and O83. The energies and levels of such a charge include that rearrangement. With the passivant: In charge +6, +5 and +2 the atoms ended in different forms in HSE06 and r²SCAN, so part of their difference is one of structure. With the passivant: In HSE06's charge +6 the stack has rebonded well beyond the defect, and an atom over 5 Å away has moved by over 1 Å. Its energy and levels include that rearrangement. ", "HSE06": 1.66, "HISS": 2.15, "TASK": -0.15, "r²SCAN": 0.42}, {"member": "at a depth of 6.9 Å (O248, which was bonded to two Zn, one Ga and one In)", "note": "In HSE06 these two charges are never the lowest together. Bare: In HSE06 these atoms have left their sites in the clean stack, by up to 3.4 Å: in charge +5, N271, O64, O203 and O265; in charge +4, N271, O64 and O265; in charge +3 and +2, O64, O203 and O265; in charge +1, O203 and O265. The energies and levels of such a charge include that rearrangement. Bare: In charge +4, +3, +2 and +1 the atoms ended in different forms in HSE06 and r²SCAN, so part of their difference is one of structure. Bare: In HSE06's charge +5, +4, +3, +2 and +1 the stack has rebonded well beyond the defect, and an atom over 5 Å away has moved by over 1 Å. Its energy and levels include that rearrangement. With the passivant: In HSE06 these atoms have left their sites in the clean stack, by up to 3.7 Å: in charge +6, +5 and +4, N271, O64, O203 and O265; in charge +3, O64, O203 and O265. The energies and levels of such a charge include that rearrangement. With the passivant: In charge +6 and +3 the atoms ended in different forms in HSE06 and r²SCAN, so part of their difference is one of structure. With the passivant: In HSE06's charge +6, +5, +4 and +3 the stack has rebonded well beyond the defect, and an atom over 5 Å away has moved by over 1 Å. Its energy and levels include that rearrangement. With the passivant: In HSE06 the far atoms' potential fits the model of charge +6 poorly, so its correction is less sure.", "HSE06": 1.6, "HISS": 2.05, "TASK": -0.08, "r²SCAN": 0.37}]}, {"quantity": "the level +1/0 with the passivant, in eV over the valence edge of amorphous In₃GaZn₂O₈", "methods_and_checks": ["Plane-wave PAW DFT, with waves that fade out about a cutoff of 510 eV and end at 561, the one k-point (¼, ¼, ¼) and 0.01 eV of Gaussian smearing. The meta-GGA r²SCAN and the screened hybrid HSE06 each relaxed all the atoms, at a fixed lattice. The learned potential PET-MAD proposed the forms. Each defect is in its lowest held charge, and a group such as OH is whole unless a note says otherwise. A layer's band edges are calculated apart, in the same functional on a k-mesh, and lined up by the potential at its inner atoms. They are the bulk material's, and lack a thin layer's confinement, though a monolayer's are those of the lone sheet. A crystal's have r²SCAN's shift from spin–orbit coupling, which nothing else has, and a glass's lie in the tails of its bands. Against 10 measured activation energies of H₂'s reaction with dangling bonds and of the H's loss, with zero-point terms, HSE06 was 0.35 eV off on average (16% of their size). That missed our marks, but beat predicting no change between like cases. The others' mean misses were: HISS 0.36 eV (17%), r²SCAN 0.39 eV (18%). At the Si and Ge of a channel, its barriers counted from H₂ in the gas were on average 0.33 eV too low (21%), and its energies to free an H atom 0.48 eV too high (18%). Some of the measured barriers count from H₂ dissolved in the oxide, which could move that first error by 0.1 eV (6%) either way. Those are all in Si, SiGe, SiC or SiO₂, and no other material's, passivant's or step's energy was checked. r²SCAN's anharmonic X–H stretches were on average 2.6% from 12 measured ones, some of them on free surfaces. That failed our check, as it did no better between like cases than predicting no change. Against 10 measured levels of dangling bonds at Si and SiC under SiO₂, HSE06 was 0.58 eV off on average (28% of the gap). That failed our check, as it did no better between like cases than predicting no change. On Si its +1/0 levels were on average 0.31 eV too low (28%), and its 0/−1 levels 0.13 eV too high (12%). On SiC those of a C adatom over a second-layer C, which may not be the measured centre, were 2.01 eV too high (62%). Against 46 measured levels of main-group defects in bulk crystals, placed in the middle of such stacks' channels, HSE06 gave a value for 43, and was 0.13 eV off on average (7% of the gap). That missed our marks, but beat predicting no change between like cases. Against 24 measured levels of transition metals placed likewise, HSE06 was 0.18 eV off on average (13% of the gap). That passed our check. Against 9 measured levels in insulators, which are less surely assigned, HSE06 gave a value for 7, and was 0.54 eV off on average (8% of the insulator's calculated gap), mostly too low. That missed our marks, but beat predicting no change between like cases. Against 36 measured valence offsets at insulators, HSE06 was 0.73 eV off on average (36% of their size), mostly too low. That missed our marks, but beat predicting no change between like cases. HSE06's isotropic hyperfine couplings were a median of 22% from 9 measured ones. That missed our marks, but beat predicting no change between like cases."], "members": [{"member": "at a depth of 0.1 Å (O83, which was bonded to one Al, one Ga and one In)", "note": "In HSE06 these two charges are never the lowest together. In HSE06's charge +6, +5, +4 and +3 the passivant isn't bonded to N271, as it is in the rest. A level between the two sorts moves the passivant, which may have a barrier. Bare: In HSE06 these atoms have left their sites in the clean stack, by up to 5.1 Å: in charge +5 and +2, N271; in charge +4 and +3, N271 and O117. The energies and levels of such a charge include that rearrangement. Bare: In charge +4 the atoms ended in different forms in HSE06 and r²SCAN, so part of their difference is one of structure. Bare: In HSE06's charge +5, +4, +3 and +2 the stack has rebonded well beyond the defect, and an atom over 5 Å away has moved by over 1 Å. Its energy and levels include that rearrangement. Bare: In HSE06 the far atoms' potential fits the model of charge +4 and +3 poorly, so its correction is less sure. With the passivant: In HSE06 these atoms have left their sites in the clean stack, by up to 5.2 Å: in charge +6, N271 and O246; in charge +5, N271, O117 and O246; in charge +4, N271 and O117; in charge +3 and +2, O204. The energies and levels of such a charge include that rearrangement. With the passivant: In charge +1 the atoms ended in different forms in HSE06 and r²SCAN, so part of their difference is one of structure. With the passivant: In HSE06's charge +4 the stack has rebonded well beyond the defect, and an atom over 5 Å away has moved by over 1 Å. Its energy and levels include that rearrangement. With the passivant: In HSE06 the far atoms' potential fits the model of charge +6 and +5 poorly, so its correction is less sure.", "HISS": 0.86, "TASK": -0.47}, {"member": "at a depth of 2.4 Å (O253, which was bonded to two Ga and one Zn)", "note": "In HSE06 these two charges are never the lowest together. In HSE06's charge +6, +5, +4 and +1 the passivant isn't bonded to N271, as it is in the rest. A level between the two sorts moves the passivant, which may have a barrier. Bare: In HSE06 these atoms have left their sites in the clean stack, by up to 3.7 Å: in charge +5, N271, Zn53, O83 and O204; in charge +4, N271, Zn53 and O204; in charge +3, O204; in charge +2, Zn53; in charge +1, O83. The energies and levels of such a charge include that rearrangement. Bare: In charge +4 the atoms ended in different forms in HSE06 and r²SCAN, so part of their difference is one of structure. With the passivant: In HSE06 these atoms have left their sites in the clean stack, by up to 3.7 Å: in charge +6, N271, O83 and O204; in charge +5, N271 and O204; in charge +4, O204; in charge +3, O83; in charge +2, N271 and O83. The energies and levels of such a charge include that rearrangement. With the passivant: In charge +6, +5 and +2 the atoms ended in different forms in HSE06 and r²SCAN, so part of their difference is one of structure. With the passivant: In HSE06's charge +6 the stack has rebonded well beyond the defect, and an atom over 5 Å away has moved by over 1 Å. Its energy and levels include that rearrangement. ", "HSE06": 0.48, "HISS": 0.98, "TASK": -0.36, "r²SCAN": -0.26}, {"member": "at a depth of 6.9 Å (O248, which was bonded to two Zn, one Ga and one In)", "note": "In HSE06 these two charges are never the lowest together. Bare: In HSE06 these atoms have left their sites in the clean stack, by up to 3.4 Å: in charge +5, N271, O64, O203 and O265; in charge +4, N271, O64 and O265; in charge +3 and +2, O64, O203 and O265; in charge +1, O203 and O265. The energies and levels of such a charge include that rearrangement. Bare: In charge +4, +3, +2 and +1 the atoms ended in different forms in HSE06 and r²SCAN, so part of their difference is one of structure. Bare: In HSE06's charge +5, +4, +3, +2 and +1 the stack has rebonded well beyond the defect, and an atom over 5 Å away has moved by over 1 Å. Its energy and levels include that rearrangement. With the passivant: In HSE06 these atoms have left their sites in the clean stack, by up to 3.7 Å: in charge +6, +5 and +4, N271, O64, O203 and O265; in charge +3, O64, O203 and O265. The energies and levels of such a charge include that rearrangement. With the passivant: In charge +6 and +3 the atoms ended in different forms in HSE06 and r²SCAN, so part of their difference is one of structure. With the passivant: In HSE06's charge +6, +5, +4 and +3 the stack has rebonded well beyond the defect, and an atom over 5 Å away has moved by over 1 Å. Its energy and levels include that rearrangement. With the passivant: In HSE06 the far atoms' potential fits the model of charge +6 poorly, so its correction is less sure.", "HSE06": 0.81, "TASK": 0.09, "r²SCAN": 0.23}]}]}